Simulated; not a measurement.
{"formula": "Li3Mg2SbO6", "space_group": "C2/m", "property": "relaxed structure and formation energy", "method": {"name": "r²SCAN", "program": "dft", "known_error": "On oxides and halides in our tests, it missed measured formation enthalpies by 0.07 eV per atom and volumes by 1% on average. Its competing phases and elements may have used any of our builds. Put on one zero, their energies agreed within 0.13 meV per atom in nine of ten, but about one magnetic run in fifty ended in another state."}, "notes": ["A learned potential took the relaxation's first steps, and DFT finished it. No distortion of lower symmetry was looked for, except any that an order of spins or orbitals brings, so the crystal may be unstable against one.", "The values with spin–orbit coupling rest on a further run, with no atom moved. All the others leave it out.", "The hull is built from a list of measured and predicted phases of these elements, in the same method. Most of those were relaxed by a learned potential and then loosely by DFT, which in a few left the potential's cell as it was.", "A label such as Li1 counts that element's sites, in the structure's order.", "The formation energy is relative to bcc Li, hcp Mg, rhombohedral Sb and O₂ molecules.", "The gap in r²SCAN is typically 20 to 30% too narrow, by our tests."], "values": {"formation_energy_eV_per_atom": -2.358, "energy_above_hull_meV_per_atom": 9, "cohesive_energy_eV_per_atom": 4.67, "band_gap_eV": 4.67, "gap_is_direct": false, "least_direct_gap_eV": 4.79, "density_g_per_cm3": 4.2, "volume_Å3_per_atom": 9.46, "magnetic_order": "none", "formation_energy_with_spin_orbit_eV_per_atom": -2.355, "band_gap_with_spin_orbit_eV": 4.67, "least_direct_gap_with_spin_orbit_eV": 4.79, "dimensions_of_bonding": 3, "is_polar": false, "nearest_neighbours_Å": {"Sb–O": 1.99, "Mg–O": 2.08, "Li–O": 2.14}, "neighbours": {"Li1": "6 O (4 at 2.14 and 2 at 2.25 Å) [LiO₆ octahedron, angles 84 to 96°]", "Li2": "6 O (2 at 2.15, 2 at 2.16 and 2 at 2.22 Å) [LiO₆ octahedron, angles 83 to 94°]", "Mg": "6 O (2 at 2.08, 2 at 2.09 and 2 at 2.10 Å) [MgO₆ octahedron, angles 83 to 95°]", "Sb": "6 O (2 at 1.99 and 4 at 2.00 Å) [SbO₆ octahedron]", "O1": "1 Sb at 1.99 Å, 2 Mg at 2.08 Å and 3 Li (2 at 2.16 and 1 at 2.25 Å)", "O2": "1 Sb at 2.00 Å, 2 Mg at 2.09 and 2.10 Å and 3 Li (1 at 2.14, 1 at 2.15 and 1 at 2.22 Å)"}, "shortest_distances_of_other_pairs_Å": {"Li–Mg": 2.98, "Li–Sb": 2.98, "Li–Li": 2.98, "Mg–Mg": 2.99, "Mg–Sb": 3.0}, "lowest_mixture_of_other_formulas": [{"formula": "Li3SbO4", "space_group": "P2/c", "share_of_atoms": 0.667, "formation_energy_eV_per_atom": -2.022, "structure_is_from": "the Materials Project"}, {"formula": "MgO", "space_group": "Fm-3m", "share_of_atoms": 0.333, "formation_energy_eV_per_atom": -2.973, "structure_is_from": "the Materials Project"}], "energy_above_that_mixture_meV_per_atom": -19}, "structure": {"cell": {"a": 5.198, "b": 8.989, "c": 5.164, "beta": 109.77}, "sites": [["Li", "2a", 0, 0, 0], ["Li", "4g", 0, 0.3321, 0], ["Mg", "4h", 0, 0.1666, 0.5], ["Sb", "2d", 0, 0.5, 0.5], ["O", "4i", 0.2575, 0, 0.7265], ["O", "8j", 0.236, 0.3405, 0.7302]], "relaxed_in": "r²SCAN", "before_relaxation": {"source": "a calculated one, made by putting other elements into a structure from the Materials Project or the Crystallography Open Database and relaxing it with the learned potential PET-OMat", "space_group": "C2/m", "cell": {"a": 5.254, "b": 9.087, "c": 5.238, "beta": 109.78}, "sites": [["Li", "2a", 0, 0, 0], ["Li", "4g", 0, 0.3342, 0], ["Mg", "4h", 0, 0.1667, 0.5], ["Sb", "2d", 0, 0.5, 0.5], ["O", "4i", 0.2576, 0, 0.727], ["O", "8j", 0.2364, 0.3404, 0.7307]]}}, "notes_on_the_results": {"notes": ["Through its 6 O, each Li shares edges with 6 Li, 4 Mg and 2 Sb, and corners with 4 Mg and 2 Sb. Through its 6 O, Mg shares edges with 6 Li, 3 Mg and 3 Sb, and corners with 6 Li. Through its 6 O, Sb shares edges with 6 Li and 6 Mg, and corners with 6 Li.", "The crystal lies 9 meV per atom above another structure of this formula, one from our own calculations in space group C2. That structure has a formation energy of −2.367 eV per atom and 9.4 Å³ per atom, and is listed with 12 atoms in its primitive cell. On its own mesh of k-points, that structure's gap is 4.5 eV in r²SCAN.", "The relaxed crystal is itself among the listed phases, one from OQMD.", "No moments survive from a start with parallel spins.", "The band gap is indirect, from the zone-boundary point k = (0, 1, 0) to Γ. The least direct gap lies at Γ. Here k is in the reciprocal axes of the conventional cell."]}, "run_times": {"relaxation_and_ground_state": ["The learned potential PET-MAD, first guess at the structure, which DFT may not use (12 atoms): 17 s on 4 vCPUs (AMD EPYC).", "r²SCAN single point, 3 runs (12 atoms): from 4 s (60 k-points) to 22 s (7×7×7 k-mesh) on 4 vCPUs (Intel Xeon), summing to 39 s.", "r²SCAN relaxation (12 atoms, 100 k-points, 5 steps): 11 s on 4 vCPUs (Intel Xeon 6975P-C).", "r²SCAN single point with band energies, 2 runs (12 atoms, 100 k-points): 8 s (bands at 27 k-points) and 19 s (bands at 151 k-points) on 4 vCPUs (Intel Xeon).", "r²SCAN+SOC single point with band energies (12 atoms, 60 k-points, bands at 12 k-points): 48 s on 4 vCPUs (AMD EPYC 7R43).", "Together these used 9.5 vCPU-minutes."]}}